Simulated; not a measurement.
{"film": "amorphous InGaZnO₄", "defect": "an oxygen vacancy", "series": "Oxygen vacancies in amorphous InGaZnO₄, from site to site", "method": "Plane-wave PAW DFT in our DFT code, at the one k-point (¼, ¼, ¼) and at the film's own fixed lattice. r²SCAN found the structures, with the middle of a smooth cutoff at 330 eV in the searches and then at 540 eV. HSE06, DD-PBE0 and HISS are single points at those structures, at 510 eV. DD-PBE0 has 1/ε∞ = 0.276 of exact exchange, by the film's calculated ε∞, and HISS is a double range-separated hybrid. An even number of electrons was relaxed without spin, and then tested for a lower magnetic state in r²SCAN, but in the hybrids only at saddles with a narrow gap. \"HSE06, relaxed\" is no single point, but has each structure converged again in HSE06. At each charge DFT relaxed starting structures about the site, and for a full shell that stayed there a learned potential proposed more. The lowest form at the site was taken, which needn't be the lowest in the cell. Where hops were searched, it then settled, step by step, into any lower minimum that it reaches with its electrons kept, either over less than 0.2 eV or, if that minimum is no hop away, by a way no higher than its lowest hop. Values are for the settled form unless they say otherwise. A vacancy lies at that O site of the perfect film which is left over when all O are matched to those by the least movement, so it can move while trapped electrons stay on some of the same metals. An ionised one often settles at another site, and its main level then includes that move. Annealing, which wasn't done, would let an ionised one find lower sites and the glass close up further about it, and so raise its levels. A formation energy has the Fermi level at the conduction edge, counts O from ½O₂ and H from ½H₂ at rest, and has Kumagai and Oba's correction for a charge's images. A level (q/q′) is the Fermi level at which those charges tie. Levels are counted from the same method's conduction edge in the perfect cell, with its atoms at rest, so a negative one is in the gap and a positive one in the band. That edge is at Γ, from a 2×2×2 mesh. Electrons that spread over more than a quarter of the atoms are the band's, and give no value. Atoms' shares and charges, lengths and harmonic wavenumbers are r²SCAN's. A free energy adds the ideal gas and three modes for each atom that comes or goes, and no other change in the film's vibrations or edges. To see whether the glass itself had relaxed, each full shell's form was undone, with any missing O put back in the best of up to 25 holes. A form one hop away wasn't, and may include such a gain. It's the end of one of the lowest few hops, and others may end lower. In, Ga and Zn count as bonded to O within 2.65, 2.35 and 2.5 Å, and to H within 2.45, 2.2 and 2.25. A bond to O is broken or made if it passes that by 0.15 Å on both sides. Coordinates are in Å from the O, the vacant site, the H or the middle of two H.", "film's_making": "The film is modelled by 8 cubic, periodic and stoichiometric cells of 168 atoms, with no surface and no hydrogen of their own. A learned potential cooled each from a melt, at 10 K/ps from 1,900 to 700 K, at no pressure. r²SCAN relaxed the cells to zero pressure, though a cube keeps a shear stress of about 1 GPa, and aged them: it put a vacancy (neutral, and +2) or a proton at each O, or a hydride beside each metal atom, relaxed, undid that and relaxed again, and kept any form that was over 0.04 eV lower with no O–O or metal–metal bond. A wider search can still find lower ones. A sputtered or ALD film isn't made so, and its structure may differ.", "known_errors": "At 34 sites r²SCAN's search was repeated with twice the effort and another seed. Of their 60 forms, 49 kept their energy within 0.05 eV. Seven came out lower, by up to 0.4 eV (about 30% of r²SCAN's gap), and four higher, by up to 0.75. Forms in five compositions were relaxed again in cells eight times as large, in r²SCAN at the lower cutoff and with no new search. Some bare vacancies then gave their electrons to the band, and fell by 0.4 to 1.5 eV (30% of r²SCAN's gap or more), so the small cell can hold forms that a film wouldn't. They were all three neutral ones whose filled level lay within 0.3 eV of the conduction edge, three of 13 from there to 0.7, and seven of nine at +1 within 0.6, but none of 13 deeper forms. With electrons kept at the defect, 39 levels moved by 0.05 eV (root mean square; 4% of that gap), and 81 formation energies by 0.06, but 20 others, in which more than five atoms move over 0.5 Å, by 0.18 (15%). At the same structures, 16 r²SCAN levels differed in VASP by 0.04 eV, and 40 formation energies by 0.07 (root mean squares; 3 and 5% of the gap). From each method's conduction edge, 29 levels lay on average 0.57 eV higher in r²SCAN than in the RPA with G₀W₀'s edge, and 0.40 higher in HSE06 (19 and 14% of G₀W₀'s gap). DD-PBE0's and HISS's differed from the RPA's by 2 and 5% of it (root mean squares), though their gaps are 17% wider. Where the ionised vacancy barely stays at its site, how far it settles depends on the search. ", "lab_check": "We found no measured thermodynamic level or formation energy of this defect in an amorphous film, so those and their trends with composition are unchecked. In crystalline ZnO, each method makes the vacancy deep, with no stable +1 charge, as is observed. Its filled level's depth there was 32% (1.0 eV) less than its absorption peak's energy in HSE06, which misses our bar of 0.8 eV, and 9 to 11% less in DD-PBE0 and HISS. With no bar set, 53 neutral vacancies' filled levels in amorphous InGaZnO₄ were compared with the mean optical depths of states in two sorts of transistor, which were put down to vacancies only by comparison with DFT. On average HSE06's were 17 and 31% too shallow, DD-PBE0's 36 and 13% too deep, and HISS's within 15%. HSE06's gap of amorphous InGaZnO₄ is 21% under measured ones, and DD-PBE0's and HISS's are 8 to 9% over.", "cell": {"atoms": "In24 Ga24 Zn24 O96", "side_Å": 12.92, "film's_density_g/cm³": 5.84}, "site": "cell 3, site 72 (In2GaZn), an O that was chosen at random, apart from its cell's others", "that_O_in_the_perfect_film": {"its_metals_(and_how_many_O_each_has)": "Ga at 1.85 Å (4 O), Zn at 2.05 Å (4 O), In at 2.16 Å (6 O), In at 2.55 Å (5 O)", "Bader_charge_e": -1.3, "electron's_potential_energy_over_the_mean_at_O_eV": 0.01, "atoms_within_3.5_Å_xyz": "O 0.00 0.00 0.00; Ga -1.26 1.33 0.24; Zn 0.76 0.38 -1.86; In 1.45 -0.60 1.49; In -2.02 -1.45 -0.58; O -2.45 0.57 -1.04; O -0.50 2.86 -0.28; O -0.54 -2.38 -1.60; O 0.89 -2.60 1.23; O 2.13 -0.91 -2.04; O -0.04 -0.18 3.09; O 1.90 1.53 2.03; Zn -1.99 -0.32 2.47; O -2.16 1.55 1.83; O -2.27 -1.87 1.40; O -0.51 1.19 -3.10; Zn 0.96 -3.16 -0.61; O 2.11 1.98 -1.78"}, "cell's_gap_eV": {"r²SCAN": 1.26, "HSE06": 2.38, "DD-PBE0": 3.33, "HISS": 3.27, "HSE06, relaxed": 2.4}, "calculated_static_permittivity_in_the_correction": 13.1, "charges": [{"charge": "+2", "starting_structures": "30, of which 7 went to another place or bonding", "film's_change": {"furthest_move": "Ga by 0.87 Å", "move_over_0.5_Å": "1 Ga, 1 Zn and 2 O", "bonds_broken": "2 Zn–O", "bonds_made": "2 Ga–O and 2 Zn–O"}, "atoms_within_3.5_Å_xyz": "O -2.18 0.64 -1.00; Zn 0.91 0.42 -2.31; In 1.74 -0.66 1.72; O -0.61 -2.15 -1.55; Ga -1.92 1.94 0.31; In -2.30 -1.38 -0.62; O -0.46 2.79 -0.35; O 0.92 -2.50 1.22; O -1.63 1.43 2.01; O 2.10 -0.93 -1.88; O 1.83 1.50 1.97; Zn -1.82 -0.43 2.48; O 0.14 -0.33 3.15; O -2.19 -1.91 1.35; Zn 0.90 -3.05 -0.64; O 2.15 1.98 -1.83; O -0.50 1.23 -3.21", "formation_energy_eV": {"r²SCAN": 3.53, "HSE06": 3.8, "DD-PBE0": 4.67, "HISS": 5.04, "HSE06, relaxed": 3.88}, "of_which_the_images'_correction_in_r²SCAN_eV": 0.35, "a_lower_form_one_hop_away": {"hop": "the vacancy moves", "barrier_in_r²SCAN_eV": 0.4, "formation_energy_eV": {"r²SCAN": 1.93, "HSE06": 2.07, "DD-PBE0": 2.89, "HISS": 3.0, "HSE06, relaxed": 2.17}}}, {"charge": "+1", "starting_structures": "5, of which 3 gave electrons to the conduction band", "trapped_electrons": {"of_the_highest_filled_level": "Ga with 3 O has 29% (and gains 0.49 e), In with 5 O has 9% (and gains 0.15 e)", "closest_of_those_metals": "Ga–In at 3.51 Å, against 3.56 in the perfect film"}, "film's_change": {"furthest_move": "Zn by 0.50 Å", "bonds_broken": "1 Zn–O", "bonds_made": "1 Ga–O"}, "trapped_electrons'_Kohn–Sham_level_eV": {"r²SCAN": -0.6, "HSE06": -1.15, "DD-PBE0": -2.0, "HISS": -1.71, "HSE06, relaxed": -1.16}, "formation_energy_eV": {"r²SCAN": 4.23, "HSE06": 4.3, "DD-PBE0": 4.76, "HISS": 5.07, "HSE06, relaxed": 4.37}, "of_which_the_images'_correction_in_r²SCAN_eV": 0.1}, {"charge": "0", "starting_structures": "39, of which 9 gave electrons to the conduction band", "trapped_electrons": {"of_the_highest_filled_level": "Ga with 3 O has 25% (and gains 0.79 e), In with 5 O has 13% (and gains 0.35 e)", "closest_of_those_metals": "Ga–In at 2.90 Å, against 3.56 in the perfect film"}, "film's_change": {"furthest_move": "Ga by 0.53 Å", "move_over_0.5_Å": "1 Ga", "bonds_broken": "2 Zn–O", "bonds_made": "1 Ga–O"}, "atoms_within_3.5_Å_xyz": "Ga -0.80 1.08 0.34; In 1.37 -0.51 1.42; O -2.05 0.54 -1.05; Zn 0.92 0.48 -2.27; In -2.23 -1.47 -0.62; O -0.39 2.76 -0.22; O -0.62 -2.33 -1.56; O 0.90 -2.57 1.23; O 2.09 -0.91 -1.97; O -2.03 1.52 1.78; Zn -1.94 -0.35 2.46; O -0.04 -0.23 3.19; O 1.89 1.56 2.12; O -2.24 -1.91 1.37; Zn 0.89 -3.15 -0.60; O 2.18 2.01 -1.79", "trapped_electrons'_Kohn–Sham_level_eV": {"r²SCAN": -0.68, "HSE06": -1.28, "DD-PBE0": -2.13, "HISS": -1.8, "HSE06, relaxed": -1.38}, "formation_energy_eV": {"r²SCAN": 4.02, "HSE06": 3.82, "DD-PBE0": 3.89, "HISS": 4.27, "HSE06, relaxed": 3.84}, "a_lower_form_one_hop_away": {"hop": "the vacancy moves", "barrier_in_r²SCAN_eV": 1.63, "formation_energy_eV": {"r²SCAN": 3.63, "HSE06": 3.43, "DD-PBE0": 3.5, "HISS": 3.91, "HSE06, relaxed": 3.45}}}], "level_(+2/0)_from_the_conduction_edge_eV": {"r²SCAN": 0.25, "HSE06": 0.01, "DD-PBE0": -0.39, "HISS": -0.38, "HSE06, relaxed": -0.02}, "that_level_with_the_lower_forms_one_hop_away_eV": {"r²SCAN": 0.85, "HSE06": 0.68, "DD-PBE0": 0.3, "HISS": 0.45, "HSE06, relaxed": 0.64}, "stable_charge_at_the_conduction_edge,_before_any_hop": {"r²SCAN": "+2", "HSE06": "+2", "DD-PBE0": "0", "HISS": "0", "HSE06, relaxed": "0"}, "those_methods_agree_on_it": false, "levels_with_every_charge_at_the_chosen_site_eV": {"(+2/+1)": {"r²SCAN": 0.7, "HSE06": 0.5, "DD-PBE0": 0.09, "HISS": 0.04, "HSE06, relaxed": 0.49}, "(+1/0)": {"r²SCAN": -0.21, "HSE06": -0.48, "DD-PBE0": -0.87, "HISS": -0.8, "HSE06, relaxed": -0.52}}, "correlation_energy_U_there,_the_second_electron's_level_less_the_first's_eV": {"r²SCAN": -0.91, "HSE06": -0.98, "DD-PBE0": -0.96, "HISS": -0.84, "HSE06, relaxed": -1.01}, "notes": ["In DD-PBE0, HISS and relaxed HSE06, the other charge is the stable one after that hop."], "note_on_the_runs": "A run of rough relaxations has up to four, with the time of all and the steps of the longest.", "run_times": ["rough r²SCAN relaxations of a search, in our DFT code, 21 runs (167 to 168 atoms): 67 to 595 s each on 4 vCPUs (AMD EPYC, Intel Xeon).", "relaxations with a learned potential, and not DFT, 2 runs (167 atoms): 7 to 8 s each on one shared H100.", "rough r²SCAN relaxations of a search, in our DFT code, 11 runs (167 to 168 atoms): 38 to 668 s each on 8 vCPUs (AMD EPYC, Intel Xeon).", "r²SCAN relaxation and single point, in our DFT code, 5 runs (167 to 168 atoms): 157 to 403 s each on 8 vCPUs (AMD EPYC).", "single points in HSE06, DD-PBE0, HISS, with the search for lower states, in our DFT code, 4 runs (167 to 168 atoms): 38 to 121 s each on one H200.", "HSE06 relaxation and single point, in our DFT code, 4 runs (167 to 168 atoms): 21 to 153 s each on one H200.", "the molecule O₂ in each method, in our DFT code (2 atoms): 231 s on 8 vCPUs (AMD EPYC).", "r²SCAN force constants by finite differences, in our DFT code (168 atoms): 207 s on 8 vCPUs (AMD EPYC).", "single points in r²SCAN, HSE06, DD-PBE0, HISS, with the search for lower states, in our DFT code (168 atoms): 125 s on one H200.", "single points in HSE06, with the search for lower states, in our DFT code (168 atoms): 37 s on one H200."]}